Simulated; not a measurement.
{"subject": "A step of wet etching: the Ge–S bond of Ge(OH)₃–SGeH₃, attacked in water by water, with 3 further water molecules", "context": "The cluster is a free molecule that stands for one site of sulfur-passivated germanium, with no lattice to hold it. The etchant is met in rinses and every aqueous bath. Clusters and etchants are crossed systematically, so this needn't be a workable etch, and one step's rate isn't a film's etch rate.", "cluster_smiles": "[OH][Ge:1]([OH])([OH])[S:2][GeH3]", "etchant_smiles": "[OH2:3]", "numbered_atoms": "1 is the centre, 2 leaves it, and 3 or an atom like it attacks. Protons on N, O, S and halogens are free to move, so the names are of the starting forms.", "total_charge": 0, "method": {"search": "A learned potential (OrbMol-v2), with a correction for the solvent that we fitted to DFT, searched at random for the complexes, intermediates and saddles, with protons passing directly or by way of the other molecules. It kept only paths on which the named etchant breaks the named bond, though a water may bind the centre too, and which leave the cluster's other bonds whole. So an attack by another of the molecules, on another bond or on a capping group may be faster. Most of that search ran on a quicker network that we taught to copy the potential, which then refined the lowest. All structures are closed shells, so no path by way of radicals, or of the solid's own electrons and holes, was searched.", "structures_and_vibrations": "B3LYP-D4 in PySCF, in a C-PCM continuum of water with SMD's radii (but at least 2 Å for metals), then converged the lowest candidates, followed each saddle downhill to both its ends by relaxations in short steps, and gave the vibrations, by differences of its forces. Its basis is def2-SVP on H to F, and def2-TZVP on heavier atoms without the main groups' f functions, with diffuse functions on N, chalcogens and halogens. Every structure, vibration and energy here is from DFT or beyond. ", "energies": "Final energies are single points by PySCF, in the def2-TZVPD basis with density fitting, in SMD's continuum of water at 25 °C, with SMD18's radii for Br and I and at least 2 Å for each metal. Elements past Kr have def2's scalar-relativistic core potentials, and there is no other relativity, no spin–orbit coupling and no counterpoise correction. The second continuum is C-PCM, with 1.2 times the van der Waals radii (1.32 Å for H, and at least 2.4 Å for metals) and no surface tensions. The values in a vacuum are on the same structures. There most ions with two or more negative charges don't bind their last electrons, which only the basis holds in. CCSD(T) is a composite estimate of its basis limit in a vacuum, with ωB97M-V's solvation energy added: Hartree–Fock in quadruple zeta, MP2's correlation extrapolated from triple and quadruple zeta (both by PySCF), and Psi4's DLPNO-CCSD(T) less its local MP2 in triple zeta, with its normal cut-offs, but for a tight one on pairs and looser ones on triples. The bases are jun-cc-pV(n+d)Z for H, B to F and Al to Cl, cc-pwCVnZ for the d block, and aug-cc-pwCVnZ less its highest diffuse shell for the heavier p block, with core potentials from Cu on. The d block's outer cores and the heavier p block's d shells are correlated, and other cores are frozen. On 14 small reactions of ours, the local approximation was 0.014 eV (0.6% of their mean size) from canonical CCSD(T) on average, and at most 0.04 eV (3%), and bound every complex a little too weakly.", "charges_and_bond_orders": "Charges, Wiberg's bond orders (both in intrinsic atomic orbitals) and frontier levels are ωB97M-V's in SMD. Atoms are numbered by their lines in that point's own structure, and angles are in degrees.", "free_energies": "A free energy adds to each method's energy the zero-point and thermal terms of a rigid rotor and harmonic oscillator, with Grimme's free-rotor entropy for soft modes, at 1 mol/L. Each state is the lowest arrangement that was found for it, with no symmetry number or entropy of conformers, so values are for one bond. Changes of conformer and of hydrogen bonds, the moves of protons away from an intermediate's centre or within the reactants' and products' complexes, and a metal's uptake of water are all taken to be fast.", "barriers_and_rates": "The barrier is the largest rise in free energy along the path, from the separate reactants, their complex, or any intermediate that is reached before that rise's top. B3LYP-D4, with estimated thermal terms, judges which minima off the path are so reached. But where such a minimum seemed deep enough to raise the barrier, and its way in lay within about 30 kJ/mol of that top, ωB97M-V at 25 °C settles it for all methods. Every method's barrier is along the path that is lowest by ωB97M-V, which needn't be its own lowest. Rates are Eyring's, with no tunnelling or recrossing. The continuum is that of pure water at 25 °C at every temperature, which is a rough stand-in for a hot or concentrated bath, and its own entropy is counted in the energy. Bringing molecules together costs a gas's entropy here, so a barrier from the separate reactants probably grows too fast with temperature, by roughly 15 kJ/mol in 100 K, and these rates give no reliable activation energy."}, "known_errors": "These calculations missed their check against measurements, in every method. On 31 measured rates of molecules in water, ωB97M-V's barriers are 13 kJ/mol (17%) off on average, which is over a hundredfold in rate. It orders 49 of 53 clearly different pairs of molecules' rates rightly, but its differences are about as far off as the measured ones are large. Against 19 etch rates of Si, Ge and their compounds, each taken as one site's barrier, it's 27 kJ/mol (30%) off, and orders only 16 of 21 clear pairs rightly, so it doesn't predict selectivities. Its 22 activation energies are 30 kJ/mol (51%) too low on average. No molecule tested an oxidation, fluoride's attack on Si, or any bond of Si or Ge but Si–O, and nothing tested HfO₂, ZrO₂, a low-k film or any III–V compound but AlN. In our own tests, three new searches in place of the one, with an earlier and less thorough way of following them up, moved 102 barriers by 4 kJ/mol (6%) on average, 13 of them by over 10, and by at most 26. Converging and vibrating the structures again in a triple-zeta basis on every atom moved 21 smaller cases' barriers by 1.2 kJ/mol (1.4%) on average, and by at most 4. The forces leave out the grid's response. Adding it, on a finer grid, moved 34 structures' free energies by 0.3 kJ/mol on average (0.4% of a typical barrier), and by at most 3.", "separate_reactants": {"about": "The zero of every level is the cluster alone at 1 mol/L, and the etchant together with its waters at 13.8 mol/L, which is pure water's 55.3 shared among such clusters, each in the continuum.", "cluster": {"centre": "Ge2", "centre's_charge": 1.52, "centre's_neighbours": [{"atoms": "Ge2–S5", "group": "S(Ge), which leaves", "length_ang": 2.2, "bond_order": 0.97, "charge": -0.47, "hydrogen_bonds_accepted": 0}, {"atoms": "Ge2–O1", "group": "OH", "length_ang": 1.785, "bond_order": 0.76, "charge": -0.87, "hydrogen_bonds_accepted": 0, "angle_from_the_leaving_atom": 116}, {"atoms": "Ge2–O3", "group": "OH", "length_ang": 1.785, "bond_order": 0.76, "charge": -0.87, "hydrogen_bonds_accepted": 0, "angle_from_the_leaving_atom": 117}, {"atoms": "Ge2–O4", "group": "OH", "length_ang": 1.79, "bond_order": 0.77, "charge": -0.87, "hydrogen_bonds_accepted": 0, "angle_from_the_leaving_atom": 103}], "highest_filled_eV": -9.666, "lowest_empty_eV": 0.459}, "etchant_with_its_waters": {"molecules": "4 H₂O", "highest_filled_eV": -11.552}}, "mechanism": "associative: the centre takes a new group, and the bond breaks afterwards", "lowest_path_found": [{"point": "the reactants' complex", "molecules": "Ge₂H₆SO₃ + 4 H₂O", "free_energy_at_25_C_kJ_per_mol": {"ωB97M-V": 14.6, "PBE0-D3(BJ)": 8.4, "r²SCAN-D4": 8.1, "LC-ωPBE-D3(BJ)": 15.0, "ωB97M-V in C-PCM": 13.3}, "energy_without_thermal_terms_by_ωB97M-V_kJ_per_mol": -41.2, "centre": "Ge2", "centre's_charge": 1.52, "centre's_neighbours": [{"atoms": "Ge2–S5", "group": "S(Ge), which leaves", "length_ang": 2.224, "bond_order": 0.91, "charge": -0.48, "hydrogen_bonds_accepted": 1}, {"atoms": "Ge2–O1", "group": "OH", "length_ang": 1.774, "bond_order": 0.78, "charge": -0.89, "hydrogen_bonds_accepted": 0, "angle_from_the_leaving_atom": 114}, {"atoms": "Ge2–O3", "group": "OH", "length_ang": 1.785, "bond_order": 0.76, "charge": -0.87, "hydrogen_bonds_accepted": 0, "angle_from_the_leaving_atom": 113}, {"atoms": "Ge2–O4", "group": "OH", "length_ang": 1.777, "bond_order": 0.78, "charge": -0.89, "hydrogen_bonds_accepted": 0, "angle_from_the_leaving_atom": 110}]}, {"point": "saddle 1", "what": "Between the two ends of its descents, Ge2–O10 forms, H19 moves from O8 to O7 and H23 moves from O10 to O8.", "unstable_mode_per_cm": "626i", "that_mode_mostly_changes": ["O7–H19", "O8–H19"], "free_energy_at_25_C_kJ_per_mol": {"ωB97M-V": 72.3, "PBE0-D3(BJ)": 63.0, "r²SCAN-D4": 50.6, "LC-ωPBE-D3(BJ)": 70.6, "ωB97M-V in C-PCM": 73.9}, "energy_without_thermal_terms_by_ωB97M-V_kJ_per_mol": 18.1, "centre": "Ge2", "centre's_charge": 1.5, "centre's_neighbours": [{"atoms": "Ge2–S5", "group": "S(Ge), which leaves", "length_ang": 2.278, "bond_order": 0.82, "charge": -0.51, "hydrogen_bonds_accepted": 1}, {"atoms": "Ge2–O1", "group": "OH", "length_ang": 1.824, "bond_order": 0.7, "charge": -0.89, "hydrogen_bonds_accepted": 0, "angle_from_the_leaving_atom": 119}, {"atoms": "Ge2–O3", "group": "OH", "length_ang": 1.838, "bond_order": 0.65, "charge": -0.84, "hydrogen_bonds_accepted": 1, "angle_from_the_leaving_atom": 120}, {"atoms": "Ge2–O4", "group": "OH", "length_ang": 1.878, "bond_order": 0.6, "charge": -0.92, "hydrogen_bonds_accepted": 0, "angle_from_the_leaving_atom": 98}, {"atoms": "Ge2–O10", "group": "OH", "length_ang": 1.95, "bond_order": 0.51, "charge": -0.84, "hydrogen_bonds_accepted": 1, "angle_from_the_leaving_atom": 89}], "other_changing_bonds": [{"atoms": "O7–H19", "length_ang": 1.243, "bond_order": 0.39}, {"atoms": "O8–H19", "length_ang": 1.179, "bond_order": 0.45}, {"atoms": "O8–H23", "length_ang": 1.053, "bond_order": 0.61}, {"atoms": "O10–H23", "length_ang": 1.46, "bond_order": 0.23}]}, {"point": "intermediate 1", "what": "an adduct", "molecules": "Ge₂H₇SO₄⁻ + H₃O⁺ + 2 H₂O", "free_energy_at_25_C_kJ_per_mol": {"ωB97M-V": 72.0, "PBE0-D3(BJ)": 66.6, "r²SCAN-D4": 53.8, "LC-ωPBE-D3(BJ)": 74.3, "ωB97M-V in C-PCM": 69.9}, "energy_without_thermal_terms_by_ωB97M-V_kJ_per_mol": 8.7, "centre": "Ge2", "centre's_charge": 1.49, "centre's_neighbours": [{"atoms": "Ge2–S5", "group": "S(Ge), which leaves", "length_ang": 2.264, "bond_order": 0.87, "charge": -0.51, "hydrogen_bonds_accepted": 0}, {"atoms": "Ge2–O1", "group": "OH", "length_ang": 1.841, "bond_order": 0.66, "charge": -0.85, "hydrogen_bonds_accepted": 1, "angle_from_the_leaving_atom": 123}, {"atoms": "Ge2–O3", "group": "OH", "length_ang": 1.898, "bond_order": 0.59, "charge": -0.94, "hydrogen_bonds_accepted": 0, "angle_from_the_leaving_atom": 91}, {"atoms": "Ge2–O4", "group": "OH", "length_ang": 1.854, "bond_order": 0.62, "charge": -0.82, "hydrogen_bonds_accepted": 1, "angle_from_the_leaving_atom": 119}, {"atoms": "Ge2–O8", "group": "OH", "length_ang": 1.899, "bond_order": 0.56, "charge": -0.85, "hydrogen_bonds_accepted": 1, "angle_from_the_leaving_atom": 96}]}, {"point": "saddle 2", "what": "Between the two ends of its descents, Ge2–S5 breaks.", "unstable_mode_per_cm": "51i", "that_mode_mostly_changes": ["Ge2–S5"], "free_energy_at_25_C_kJ_per_mol": {"ωB97M-V": 90.3, "PBE0-D3(BJ)": 82.2, "r²SCAN-D4": 75.8, "LC-ωPBE-D3(BJ)": 93.7, "ωB97M-V in C-PCM": 93.1}, "energy_without_thermal_terms_by_ωB97M-V_kJ_per_mol": 26.1, "centre": "Ge2", "centre's_charge": 1.73, "centre's_neighbours": [{"atoms": "Ge2–S5", "group": "S(Ge), which leaves", "length_ang": 3.137, "bond_order": 0.16, "charge": -0.84, "hydrogen_bonds_accepted": 1}, {"atoms": "Ge2–O1", "group": "OH", "length_ang": 1.777, "bond_order": 0.79, "charge": -0.86, "hydrogen_bonds_accepted": 0, "angle_from_the_leaving_atom": 77}, {"atoms": "Ge2–O3", "group": "OH", "length_ang": 1.791, "bond_order": 0.73, "charge": -0.84, "hydrogen_bonds_accepted": 1, "angle_from_the_leaving_atom": 168}, {"atoms": "Ge2–O4", "group": "OH", "length_ang": 1.794, "bond_order": 0.73, "charge": -0.82, "hydrogen_bonds_accepted": 1, "angle_from_the_leaving_atom": 71}, {"atoms": "Ge2–O10", "group": "OH", "length_ang": 1.792, "bond_order": 0.73, "charge": -0.83, "hydrogen_bonds_accepted": 1, "angle_from_the_leaving_atom": 87}]}, {"point": "the products' complex", "molecules": "GeH₄O₄ + GeH₄S + 3 H₂O", "free_energy_at_25_C_kJ_per_mol": {"ωB97M-V": 31.3, "PBE0-D3(BJ)": 32.6, "r²SCAN-D4": 27.9, "LC-ωPBE-D3(BJ)": 30.8, "ωB97M-V in C-PCM": 33.3}, "energy_without_thermal_terms_by_ωB97M-V_kJ_per_mol": -12.7, "centre": "Ge2", "centre's_charge": 1.77, "centre's_neighbours": [{"atoms": "Ge2–S5", "group": "SH(Ge), which leaves", "length_ang": 4.357, "bond_order": 0, "charge": -0.35, "hydrogen_bonds_accepted": 1}, {"atoms": "Ge2–O1", "group": "OH", "length_ang": 1.793, "bond_order": 0.72, "charge": -0.85, "hydrogen_bonds_accepted": 1}, {"atoms": "Ge2–O3", "group": "OH", "length_ang": 1.776, "bond_order": 0.78, "charge": -0.87, "hydrogen_bonds_accepted": 0}, {"atoms": "Ge2–O4", "group": "OH", "length_ang": 1.762, "bond_order": 0.81, "charge": -0.89, "hydrogen_bonds_accepted": 0}, {"atoms": "Ge2–O9", "group": "OH", "length_ang": 1.769, "bond_order": 0.79, "charge": -0.9, "hydrogen_bonds_accepted": 0}], "imaginary_modes_counted_as_real_per_cm": ["22i"]}], "barrier": {"at_25_C_kJ_per_mol": {"ωB97M-V": 90.3, "PBE0-D3(BJ)": 82.2, "r²SCAN-D4": 75.8, "LC-ωPBE-D3(BJ)": 93.7, "ωB97M-V in C-PCM": 93.1}, "range_over_the_methods_kJ_per_mol": 17.9, "that_range_as_percent_of_ωB97M-V's_barrier": 20, "by_ωB97M-V_it_runs": "from the separate reactants to saddle 2", "its_parts_by_ωB97M-V_kJ_per_mol": {"energy_in_a_vacuum": 26.4, "the_continuum": -0.3, "zero_point_energy": 12.1, "thermal_enthalpy": -6.6, "minus_T_times_entropy": 58.7}, "the_same_rise_by_the_structures'_B3LYP-D4_kJ_per_mol": 95.7}, "rates": [{"celsius": 25, "barrier_by_ωB97M-V_kJ_per_mol": 90.3, "log10_of_the_rate_per_second_in_pure_water": {"ωB97M-V": -3.0, "PBE0-D3(BJ)": -1.6, "r²SCAN-D4": -0.5, "LC-ωPBE-D3(BJ)": -3.6, "ωB97M-V in C-PCM": -3.5}}, {"celsius": 80, "barrier_by_ωB97M-V_kJ_per_mol": 101.4, "log10_of_the_rate_per_second_in_pure_water": {"ωB97M-V": -2.1, "PBE0-D3(BJ)": -0.9, "r²SCAN-D4": 0.0, "LC-ωPBE-D3(BJ)": -2.6, "ωB97M-V in C-PCM": -2.5}}, {"celsius": 160, "barrier_by_ωB97M-V_kJ_per_mol": 117.8, "log10_of_the_rate_per_second_in_pure_water": {"ωB97M-V": -1.3, "PBE0-D3(BJ)": -0.3, "r²SCAN-D4": 0.5, "LC-ωPBE-D3(BJ)": -1.7, "ωB97M-V in C-PCM": -1.6}}], "another_path": {"mechanism": "associative: the centre takes a new group, and the bond breaks afterwards", "points": ["the reactants' complex", {"point": "saddle 3", "what": "Between the two ends of its descents, Ge2–O10 forms.", "unstable_mode_per_cm": "70i", "that_mode_mostly_changes": ["Ge2–O10"], "free_energy_at_25_C_kJ_per_mol": {"ωB97M-V": 33.5, "PBE0-D3(BJ)": 38.1, "r²SCAN-D4": 33.4, "LC-ωPBE-D3(BJ)": 37.4, "ωB97M-V in C-PCM": 32.0}, "energy_without_thermal_terms_by_ωB97M-V_kJ_per_mol": -15.7, "note": "By ωB97M-V, with the thermal terms, it lies under a neighbouring minimum, and so is no barrier from that side.", "centre": "Ge2", "centre's_charge": 1.5, "centre's_neighbours": [{"atoms": "Ge2–S5", "group": "S(Ge), which leaves", "length_ang": 2.216, "bond_order": 0.94, "charge": -0.46, "hydrogen_bonds_accepted": 0}, {"atoms": "Ge2–O1", "group": "OH", "length_ang": 1.806, "bond_order": 0.7, "charge": -0.84, "hydrogen_bonds_accepted": 1, "angle_from_the_leaving_atom": 117}, {"atoms": "Ge2–O3", "group": "OH", "length_ang": 1.815, "bond_order": 0.7, "charge": -0.89, "hydrogen_bonds_accepted": 0, "angle_from_the_leaving_atom": 107}, {"atoms": "Ge2–O4", "group": "OH", "length_ang": 1.791, "bond_order": 0.76, "charge": -0.87, "hydrogen_bonds_accepted": 0, "angle_from_the_leaving_atom": 117}, {"atoms": "Ge2–O10", "group": "OH₂", "length_ang": 2.512, "bond_order": 0.16, "charge": -0.78, "hydrogen_bonds_accepted": 0, "angle_from_the_leaving_atom": 81}]}, {"point": "intermediate 2", "what": "an adduct", "molecules": "Ge₂H₈SO₄ + 3 H₂O", "free_energy_at_25_C_kJ_per_mol": {"ωB97M-V": 38.5, "PBE0-D3(BJ)": 41.7, "r²SCAN-D4": 34.2, "LC-ωPBE-D3(BJ)": 42.8, "ωB97M-V in C-PCM": 33.0}, "energy_without_thermal_terms_by_ωB97M-V_kJ_per_mol": -17.7, "centre": "Ge2", "centre's_charge": 1.49, "centre's_neighbours": [{"atoms": "Ge2–S5", "group": "S(Ge), which leaves", "length_ang": 2.229, "bond_order": 0.92, "charge": -0.47, "hydrogen_bonds_accepted": 0}, {"atoms": "Ge2–O1", "group": "OH", "length_ang": 1.806, "bond_order": 0.71, "charge": -0.85, "hydrogen_bonds_accepted": 1, "angle_from_the_leaving_atom": 119}, {"atoms": "Ge2–O3", "group": "OH", "length_ang": 1.804, "bond_order": 0.74, "charge": -0.87, "hydrogen_bonds_accepted": 0, "angle_from_the_leaving_atom": 119}, {"atoms": "Ge2–O4", "group": "OH", "length_ang": 1.86, "bond_order": 0.62, "charge": -0.87, "hydrogen_bonds_accepted": 1, "angle_from_the_leaving_atom": 102}, {"atoms": "Ge2–O10", "group": "OH₂", "length_ang": 2.189, "bond_order": 0.29, "charge": -0.71, "hydrogen_bonds_accepted": 0, "angle_from_the_leaving_atom": 84}]}, {"point": "saddle 4", "what": "Between the two ends of its descents, Ge2–S5 breaks and H18 moves from O3 to O7.", "unstable_mode_per_cm": "60i", "that_mode_mostly_changes": ["Ge2–S5"], "free_energy_at_25_C_kJ_per_mol": {"ωB97M-V": 91.4, "PBE0-D3(BJ)": 82.3, "r²SCAN-D4": 76.5, "LC-ωPBE-D3(BJ)": 95.4, "ωB97M-V in C-PCM": 89.6}, "energy_without_thermal_terms_by_ωB97M-V_kJ_per_mol": 31.2, "centre": "Ge2", "centre's_charge": 1.73, "centre's_neighbours": [{"atoms": "Ge2–S5", "group": "S(Ge), which leaves", "length_ang": 3.135, "bond_order": 0.16, "charge": -0.83, "hydrogen_bonds_accepted": 2}, {"atoms": "Ge2–O1", "group": "OH", "length_ang": 1.774, "bond_order": 0.79, "charge": -0.85, "hydrogen_bonds_accepted": 0, "angle_from_the_leaving_atom": 91}, {"atoms": "Ge2–O3", "group": "OH", "length_ang": 1.802, "bond_order": 0.7, "charge": -0.82, "hydrogen_bonds_accepted": 1, "angle_from_the_leaving_atom": 166}, {"atoms": "Ge2–O4", "group": "OH", "length_ang": 1.786, "bond_order": 0.75, "charge": -0.84, "hydrogen_bonds_accepted": 1, "angle_from_the_leaving_atom": 73}, {"atoms": "Ge2–O10", "group": "OH", "length_ang": 1.792, "bond_order": 0.73, "charge": -0.84, "hydrogen_bonds_accepted": 1, "angle_from_the_leaving_atom": 74}]}, "the products' complex"], "barrier_at_25_C_kJ_per_mol": {"ωB97M-V": 91.4, "PBE0-D3(BJ)": 82.3, "r²SCAN-D4": 76.5, "LC-ωPBE-D3(BJ)": 95.4, "ωB97M-V in C-PCM": 89.6}}, "net_reaction": {"about": "That bond's reaction with the neutral reagent, between separate molecules in the continuum with no explicit water, each at 1 mol/L but for water, which is pure. Against eight measured equilibria, ωB97M-V's net reactions are 28 kJ/mol (109%) too favourable for the four in which HF replaces a borate's OH, and 6 (47%) off on average for the rest.", "smiles": "O + [OH][Ge]([OH])([OH])[S][GeH3] >> [OH][Ge]([OH])([OH])[OH] + [SH][GeH3]", "free_energy_at_25_C_kJ_per_mol": {"ωB97M-V": 1.9, "PBE0-D3(BJ)": 8.8, "r²SCAN-D4": 2.4, "LC-ωPBE-D3(BJ)": 4.1, "CCSD(T)": 3.5, "ωB97M-V in C-PCM": -1.7}, "energy_without_thermal_terms_by_ωB97M-V_kJ_per_mol": 25.1}, "other_saddles_or_held_points": {"about": "These are the structures' own B3LYP-D4 energies, with no thermal terms, above the reactants' complex. None is on the paths above.", "list": [{"between": ["the reactants' complex", "the products' complex"], "is_a_saddle": true, "energy_kJ_per_mol": 101.2, "changing_bonds_ang": ["Ge–S 3.08", "O–H 1.04", "O–H 1.51"]}]}, "starts_in_the_search": 10449, "series": ["Ge(OH)₃ bound to a bridge or a halogen, in which what changes is the group that leaves", "Ge(OH)₃–SGeH₃ with each etchant"], "structures_ang": {"the separate cluster": ["O -0.268 1.751 0.794", "Ge 0.867 0.628 -0.005", "O 1.536 -0.147 1.457", "O 2.142 1.496 -0.912", "S -0.013 -0.709 -1.515", "Ge -1.829 -1.496 -0.367", "H -0.791 2.261 0.155", "H 2.178 -0.843 1.243", "H 2.699 2.042 -0.332", "H -1.344 -2.040 0.982", "H -2.348 -2.597 -1.298", "H -2.829 -0.345 -0.203"], "the reactants' complex": ["O 0.551 1.765 -0.061", "Ge -0.046 1.149 1.491", "O 0.176 2.595 2.514", "O -1.791 0.812 1.506", "S 1.061 -0.628 2.243", "Ge 3.139 -0.197 1.391", "O -2.015 0.347 -2.696", "O 0.596 -0.162 -1.981", "O -2.547 -0.991 -0.392", "O -0.118 -2.298 -0.458", "H 0.606 1.067 -0.765", "H -0.078 2.443 3.438", "H -2.073 0.131 0.840", "H 4.022 -1.214 2.126", "H 3.097 -0.446 -0.121", "H 3.500 1.253 1.734", "H -2.489 -0.498 -1.253", "H -2.183 1.298 -2.620", "H 0.449 -1.012 -1.488", "H -1.041 0.249 -2.575", "H -1.046 -1.971 -0.396", "H -3.439 -1.368 -0.351", "H 0.279 -2.036 0.394", "H 1.390 -0.288 -2.521"], "saddle 1": ["O -0.740 3.080 -0.504", "Ge -0.312 1.377 -0.012", "O 0.875 1.048 1.352", "O -1.686 1.394 1.269", "S -1.088 -0.359 -1.267", "Ge -3.162 -0.762 -0.460", "O 2.240 -1.200 1.122", "O 2.933 -0.454 -1.066", "O 0.217 -2.848 0.490", "O 1.275 1.429 -1.143", "H -0.122 3.411 -1.174", "H 0.384 1.082 2.189", "H -2.438 1.922 0.964", "H -3.727 -1.796 -1.453", "H -3.999 0.525 -0.485", "H -3.078 -1.364 0.950", "H 1.538 -1.893 0.967", "H 1.721 -0.366 1.335", "H 2.668 -0.883 -0.001", "H 3.834 -0.089 -1.047", "H -0.255 -2.169 -0.039", "H -0.381 -3.047 1.227", "H 2.266 0.357 -1.148", "H 1.038 1.608 -2.066"], "intermediate 1": ["O 0.307 -2.028 -0.832", "Ge 0.500 -0.232 -1.187", "O 0.083 -0.638 -2.993", "O -1.004 0.841 -1.026", "S 2.462 0.717 -1.800", "Ge 3.062 1.933 0.005", "O -0.975 0.714 2.573", "O 0.729 0.048 0.677", "O -2.612 -0.016 0.753", "O -1.992 -2.494 0.522", "H 0.228 -2.510 -1.670", "H 0.239 0.124 -3.571", "H -1.426 0.928 -1.896", "H 3.521 1.026 1.157", "H 4.251 2.766 -0.517", "H 1.914 2.858 0.435", "H -2.100 0.310 1.582", "H -0.944 1.670 2.734", "H 1.395 -0.562 1.027", "H -0.253 0.524 1.901", "H -2.035 0.363 -0.019", "H -2.439 -1.031 0.711", "H -1.115 -2.392 0.062", "H -1.795 -2.919 1.372"], "saddle 2": ["O -1.360 2.904 -0.655", "Ge -0.346 1.553 -0.101", "O 1.011 2.341 0.762", "O -0.941 0.535 1.251", "S -2.981 0.106 -0.998", "Ge -2.192 -1.762 -1.864", "O 2.625 0.734 2.273", "O 1.465 -1.776 -0.548", "O 0.962 -1.153 1.872", "O 0.472 0.661 -1.423", "H -2.119 2.532 -1.145", "H 1.503 2.967 0.207", "H -1.758 0.108 0.884", "H -1.469 -2.634 -0.805", "H -1.169 -1.491 -2.999", "H -3.332 -2.621 -2.470", "H 1.691 -0.459 2.112", "H 2.658 1.056 3.188", "H 2.105 1.409 1.769", "H 1.137 -0.938 -0.956", "H 1.195 -1.491 0.921", "H 0.139 -0.583 1.729", "H 0.845 -2.459 -0.854", "H -0.140 0.460 -2.152"], "the products' complex": ["O -0.093 -0.834 1.209", "Ge -0.201 0.945 1.397", "O 0.940 1.582 2.599", "O -1.764 1.288 2.133", "S 2.412 -1.908 -0.606", "Ge 3.412 0.135 -0.751", "O -3.759 0.335 0.560", "O -2.064 -1.499 -0.608", "O 0.099 1.754 -0.147", "O -0.721 0.262 -2.255", "H 0.708 -1.120 0.712", "H 1.858 1.553 2.283", "H -2.520 0.972 1.568", "H 3.216 0.864 0.585", "H 2.673 0.818 -1.905", "H 4.899 -0.091 -1.062", "H -4.021 0.981 -0.114", "H -3.260 -0.360 0.069", "H -1.376 -1.449 0.097", "H -2.262 -2.439 -0.734", "H 3.188 -2.358 0.403", "H -0.184 1.205 -0.929", "H 0.025 -0.168 -2.700", "H -1.207 -0.467 -1.803"], "saddle 3": ["O 1.280 -0.224 -0.619", "Ge -0.060 0.924 -1.006", "O -0.002 0.695 -2.805", "O 0.355 2.664 -0.922", "S -2.091 0.350 -0.331", "Ge -2.564 -1.276 -1.849", "O 2.939 1.635 1.849", "O -0.430 -1.021 2.809", "O 0.431 -2.511 0.668", "O 0.216 1.306 1.462", "H 1.710 -0.506 -1.444", "H -0.614 1.286 -3.271", "H 0.292 2.982 -0.006", "H -3.816 -1.934 -1.249", "H -1.379 -2.250 -1.907", "H -2.857 -0.646 -3.217", "H 3.203 2.565 1.931", "H 3.379 1.329 1.040", "H -1.393 -1.089 2.889", "H -0.191 -1.639 2.074", "H 0.760 -1.723 0.172", "H -0.303 -2.844 0.128", "H 1.179 1.423 1.634", "H -0.043 0.500 1.972"], "intermediate 2": ["O -0.456 0.835 1.035", "Ge -0.098 -0.930 0.907", "O -0.074 -1.864 2.450", "O -1.831 -1.368 0.393", "S 1.098 -1.654 -0.829", "Ge -0.425 -1.429 -2.499", "O 0.906 2.433 -0.724", "O 3.212 1.431 0.293", "O -3.161 0.961 0.213", "O 1.860 -0.364 1.704", "H -1.395 1.011 0.790", "H -0.936 -2.295 2.568", "H -1.960 -2.310 0.207", "H -1.082 -0.047 -2.397", "H 0.444 -1.549 -3.762", "H -1.457 -2.563 -2.429", "H 0.736 3.355 -0.477", "H 0.372 1.892 -0.089", "H 3.730 1.010 -0.409", "H 2.453 1.873 -0.168", "H -3.214 1.270 -0.704", "H -2.912 0.008 0.147", "H 1.805 -0.015 2.608", "H 2.385 0.309 1.173"], "saddle 4": ["O -1.665 1.906 0.783", "Ge -0.325 0.816 0.378", "O 1.054 1.551 1.276", "O -0.328 -0.782 1.176", "S -2.255 -1.040 -1.253", "Ge -4.263 -0.267 -0.792", "O 3.206 0.157 0.809", "O 2.837 0.161 -1.717", "O 2.090 -1.977 1.650", "O 0.223 0.902 -1.326", "H -2.499 1.673 0.337", "H 1.139 2.508 1.136", "H -1.007 -1.310 0.694", "H -4.210 1.187 -0.240", "H -4.986 -1.121 0.280", "H -5.165 -0.227 -2.051", "H 2.862 -0.757 1.146", "H 2.457 0.795 1.059", "H 3.153 0.116 -0.222", "H 2.891 -0.718 -2.123", "H 2.215 -2.749 1.075", "H 1.168 -1.662 1.478", "H 1.873 0.384 -1.693", "H -0.468 0.453 -1.860"]}, "run_times": ["search by a learned potential (OrbMol-v2) plus a model of solvation (24 atoms): 549 s on 32 vCPUs (AMD EPYC).", "convergence of saddles, with the descents to their ends, by B3LYP-D4 in C-PCM water, in PySCF, 5 runs (24 atoms): 433 to 886 s each on 8 vCPUs (AMD EPYC, Intel Xeon).", "relaxation of the lowest candidates by B3LYP-D4 in C-PCM water, in PySCF, 4 runs (24 atoms): 490 to 1,039 s each on 8 vCPUs (AMD EPYC, Intel Xeon).", "vibrations by B3LYP-D4 in C-PCM water, in PySCF, 9 runs (12 to 24 atoms): 142 to 1,128 s each on 16 vCPUs (AMD EPYC, Intel Xeon).", "def2-TZVPD single points in PySCF, in four functionals in SMD water, and in ωB97M-V also in C-PCM and a vacuum, 14 runs (3 to 24 atoms): 18 to 1,030 s each on 4 vCPUs (AMD EPYC, Intel Xeon).", "search by a learned potential (OrbMol-v2) plus a model of solvation, 2 runs (12 atoms): 49 to 287 s each on 16 vCPUs (AMD EPYC).", "relaxation of the lowest candidates by B3LYP-D4 in C-PCM water, in PySCF, 5 runs (3 to 12 atoms): 17 to 239 s each on 4 vCPUs (AMD EPYC, Intel Xeon).", "vibrations by B3LYP-D4 in C-PCM water, in PySCF, 4 runs (3 to 12 atoms): 7 to 235 s each on 4 vCPUs (AMD EPYC, Intel Xeon).", "search by a learned potential (OrbMol-v2) plus a model of solvation, 3 runs (3 to 9 atoms): 10 to 198 s each on 4 vCPUs (AMD EPYC, Intel Xeon)."]}